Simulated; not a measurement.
{"formula": "Rh5Ge3", "space_group": "Pbam", "property": "surface energy and work function", "of": {"face": "(1 1 0)", "terminations": ["Ge, with Rh at 0.09 Å beneath it as cut", "2 Rh, with 2 Ge at 0.27 Å beneath it as cut"]}, "method": {"name": "r²SCAN on a slab", "program": "dft", "known_error": "In our r²SCAN tests, work functions were 0.2 eV too low on average and up to 0.7 (37 faces of 16 crystals), and five elements' mean surface energies within 21% of measurement; compounds' are untested."}, "notes": ["The surface stress is rough: in our test on one face of a metal, it went from 0.8 to 1.9 N/m with the mesh and the thickness.", "The cut breaks 25.7 Rh–Ge (2.40 to 3.08 Å) and 23.6 Rh–Rh (2.84 to 3.12 Å) bonds per nm², for the two new faces together.", "The slab's two sides differ, so its energy and stress are their means, and any pair of numbers is in the order of the terminations.", "The slab is bare and stoichiometric. A learned potential (PET-OMat) chose its cut and starting positions, from which r²SCAN relaxed it, with its middle held. A reconstruction may have been missed, and no other thickness was tried."], "structure": {"cell": {"a": 5.482, "b": 10.497, "c": 3.943}, "sites": [["Rh", "2a", 0, 0, 0], ["Rh", "4g", 0.1596, 0.2856, 0], ["Rh", "4h", 0.1637, 0.6085, 0.5], ["Ge", "2c", 0, 0.5, 0], ["Ge", "4h", 0.0917, 0.8444, 0.5]], "relaxed_in": "r²SCAN", "starting_structure": "a calculated one from the Materials Project", "slab": {"atoms": 48, "thickness_A": 14.6, "surface_cell": {"a": 3.94, "b": 11.84, "gamma": 90.0}}}, "values": {"mean_surface_energy_J_per_m2": 1.68, "work_function_eV": [4.58, 4.7], "mean_tensile_surface_stress_averaged_over_directions_N_per_m": 3.5, "outer_atoms_move_out_from_slab_middle_A": [{"Ge": -0.12}, {"Rh": {"least": -0.22, "greatest": 0.01}}]}, "ground_state": {"method": "r²SCAN", "program": "dft", "energy_above_hull_meV_per_atom": 25, "magnetic_order": "none"}, "run_times": {"this_property": ["The learned potential PET-OMat, first guess at the structure, which DFT may not use (16 atoms): 8 s on 4 vCPUs (AMD EPYC).", "The learned potential PET-OMat, screening and relaxations of candidate slabs, 4 runs (at most 112 atoms): from 38 s (1 face) to 3.6 min (13 faces) on 16 vCPUs, summing to 7.2 min.", "r²SCAN relaxation in a fixed cell, 4 runs (cell with vacuum): from 18 s (16 atoms, 70 k-points, 5 steps) to 2.6 min (48 atoms, 40 k-points, 5 steps) on 16 vCPUs, summing to 5.0 min.", "r²SCAN single point, 5 runs: from 13 s (16 atoms, 980 k-points) to 2.3 min (48 atoms, 70 k-points, cell with vacuum) on 16 vCPUs, summing to 5.2 min.", "r²SCAN single point, 3 runs: from 97 s (16 atoms, 980 k-points) to 4.3 min (32 atoms, 490 k-points) on 4 vCPUs, summing to 8.0 min.", "Together these used 5.2 vCPU-hours.", "These runs were for 4 cuts of its faces together."]}}